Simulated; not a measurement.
{"formula": "HgH", "space_group": "Fddd", "property": "orbital make-up of the electronic states", "method": {"name": "r²SCAN+rVV10, with Löwdin's projections of the states", "program": "our DFT code", "known_error": "In our tests on 61 crystals, our DFT code and VASP agreed within 0.05 eV on a centre and 1 point on a share nine times in ten, but another choice of orbitals often changes a share by 10 to 60% of itself, and typically moves a centre by 0.1 eV, or by 0.3 for an early metal's d and 0.7 for a metal's p."}, "notes": ["Our DFT code projects the states on free atoms' orbitals, made orthogonal by Löwdin's method, and our own script averages over energy, so counts and shares are approximate.", "A shell's centre is the mean energy of the middle 80% of its filled states, over all its element's atoms, and its marks are the means around their 10% and 90% points. Its count includes its share of the bonds, so a formally empty shell has one too.", "Energies are from the Fermi level, and states are counted down to −12 eV, or −17 for Hg 5d. A shell may have gaps between its marks, so its centre is a mean and needn't be a level. Weight in a distant band can pull a mark far out, and the centre too.", "Densities of states are of both spins, and are converged to about 5%, except beside narrow peaks and in dips. Those at the Fermi level are averaged over about 0.1 eV, so beside a steep edge they take in its tail.", "These states are calculated without spin–orbit coupling, which would split Hg 5d."], "caution": "Some of these results are doubtful; see the notes after them.", "values": {"filled_shells": {"Hg 5d": {"electrons_per_atom": 10.0, "centre_eV": -6.59, "lower_mark_eV": -7.2, "upper_mark_eV": -6.0}, "H 1s": {"electrons_per_atom": 1.0, "centre_eV": -7.05, "lower_mark_eV": -7.8, "upper_mark_eV": -6.3}}, "states_at_the_fermi_level_per_eV_per_atom": 0.071, "mean_states_per_eV_per_atom_in_ranges_from_the_fermi_level": {"−1.5 to 0 eV": 0.16, "−0.3 to 0 eV": 0.094, "0 to 0.3 eV": 0.037, "0 to 1.5 eV": 0.13}, "shares_at_the_fermi_level_percent": {"H 1s": 2, "Hg 5d": 1, "the rest": 97}, "states_at_the_fermi_level_per_eV_per_atom_of_its_element": {"Hg 5d": 0.002, "H 1s": 0.002}}, "structure": {"origin_choice": 2, "cell": {"a": 3.23, "b": 5.739, "c": 34.9}, "sites": [["Hg", "16g", 0.125, 0.125, 0.2912], ["H", "16e", 0.5094, 0.125, 0.125]], "relaxed_in": "r²SCAN+rVV10", "starting_structure": "a calculated one from the Alexandria database"}, "ground_state": {"method": "r²SCAN+rVV10", "program": "our DFT code", "energy_above_hull_meV_per_atom": 91, "magnetic_order": "none"}, "notes_on_the_results": {"notes": ["Within 1.5 eV of the Fermi level the density of states, per eV and atom and averaged over about 0.1 eV, is highest (0.23) at −1.15 eV. Within 1.5 eV of the Fermi level it is lowest (0.034) at +0.15 eV.", "The rest of the states lies in shells that aren't named, such as most elements' outer s, or in no orbital, as between the atoms. At the Fermi level it is so large that the named shells are a poor description. Most metals' empty p shells aren't projected on, so their neighbours' counts and shares take in part of that weight."]}, "run_times": {"this_property": ["Our DFT code, r²SCAN+rVV10 single point with density of states (8 atoms, 13×13×13 k-mesh, 23×23×23 k-mesh for the density of states): 2.3 min on 16 vCPUs (Intel Xeon)."]}}